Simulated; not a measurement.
{"film": "amorphous In–Ga–Zn oxide (In:Ga:Zn = 2:3:1)", "defect": "one added H", "method": "Plane-wave PAW DFT in VASP 6.6.1, with the potentials In_d, Ga_d_GW, Zn, O and H, at 450 eV, in a periodic amorphous cell of about 72 metal atoms, made self-consistent at the one k-point (¼, ¼, ¼). Each run begins with a rough one in PBEsol, which in a charged cell gives a BRMIX warning, as it starts from neutral atoms. Every run is a single point at a structure that r²SCAN relaxed in our DFT code, in a cell that a learned potential had quenched. A defect's structure is a minimum from a search about one site. It needn't be the lowest there, nor its charge the stable one. The cell has one defect for about 100 O, and a uniform background cancels any charge. Its O are matched to the perfect film's by the least movement, which also names any vacant site, and a distance from the defect is from the nearest of that site and its H. r²SCAN and LAK are meta-GGAs, and HSE06 is a screened hybrid. A shift is a core electron's binding energy, as XPS sees it, less its element's mean in the perfect cell. An initial-state shift has no hole, and is that of the depth of r²SCAN's 1s level, for the metals too. A shift with the hole comes from the cost in total energy of taking an electron from one atom's O 1s, In 3d, Ga 2p or Zn 2p shell and out of the cell, while the valence electrons relax, without spin, and the atoms and the other core electrons are held. That cost less the 1s level's depth is set against its mean over eight O, or two atoms of that metal, drawn at random from the perfect cell, and the difference is added to the initial-state shift. A defect's cell is aligned with the perfect one on the levels of the half of the atoms that lie furthest from the defect. The atoms described are any hydroxyl's O, the nearest metal to any H on metal and, where electrons are trapped, the nearby metal or pair of metals whose spheres gain most s electrons in r²SCAN. Beside an H, those must also match the metals that hold the electrons in our DFT code. If that leaves no O or no metal, the most changed one is added, which is that within 4 Å whose 1s level the defect moves most, up or down. In, Ga and Zn count as bonded to O within 2.65, 2.35 and 2.5 Å, and to H within 2.45, 2.2 and 2.25, and H to O within 1.3.", "film's_making": "The film is modelled by 8 cubic, periodic and stoichiometric cells of 174 atoms, with no surface and no hydrogen of their own. A learned potential cooled each from a melt, at 10 K/ps from 1,900 to 700 K, at no pressure. r²SCAN relaxed the cells to zero pressure, though a cube keeps a shear stress of about 1 GPa, and aged them: it put a vacancy (neutral, and +2) or a proton at each O, or a hydride beside each metal atom, relaxed, undid that and relaxed again, and kept any form that was over 0.04 eV lower with no O–O or metal–metal bond. A wider search can still find lower ones. A sputtered or ALD film isn't made so, and its structure may differ.", "known_errors": "An initial-state shift can have the wrong sign beside a defect: in our first 450 or so defects, r²SCAN's hole added 0.4 to 1.0 eV at a hydroxyl, and took 0.3 to 1.0 eV from a metal with trapped electrons, 0.2 ± 0.1 from a hydride's metal and 0.1 ± 0.2 from an O beside a vacancy. Beside a charged defect that was alone, with no free carriers, the shifts would be roughly 0.2 eV higher for each positive charge and lower for each negative one, which can be 100% of them, and that isn't added. The few drawn atoms leave the zero of the shifts with a hole unsure by about 0.04 eV, or 8% of a shift of 0.5 eV. In five defects' cells, a cutoff of 600 eV or four k-points moved r²SCAN's shifts by at most 0.01 eV, or 2% of their mean size. Between gases, such shifts were within about 5% of those of PySCF with all electrons, though each metal had only two or three gases. No larger cell was tried, and no second code has repeated a film.", "lab_check": "Against hydroxyls' measured O 1s shifts in eight crystalline hydroxides and oxyhydroxides, r²SCAN's were 14% (0.16 eV) off on average, mostly too small, which passes our bar of 25%. LAK's and HSE06's were 12% off. In amorphous InGaZnO₄, ZnGa₂O₄ and ZnAl₂O₄, seven separations of O 1s from a metal's line, less the same in that metal's own oxide, were 92% (0.23 eV) off in r²SCAN, which misses that bar, though the sources themselves scatter by 0.1 to 0.3 eV. The shifts of metal–metal bonds in GaSe and InSe had the right sign and were 33% too small, but are too few for a test. No shift at a vacancy or a hydride was checked.", "series": "XPS shifts: added H atoms in amorphous In–Ga–Zn oxide (In:Ga:Zn = 2:3:1)", "cell": {"name": "cell 8, site 137", "atoms_with_no_defect": "In24 Ga36 Zn12 O102", "side_Å": 12.92, "film's_density_g/cm³": 5.81}, "charge": "+1", "hydrogen_is": "a hydroxyl", "atoms_within_4_Å_of_the_defect_or_described_below,_by_their_numbers_in_this_cell,_xyz_in_Å": "H 174: 0.00 0.00 0.00; O 84: 0.24 0.65 -0.70; O 131: -0.69 -0.73 1.77; O 85: 2.11 -0.77 1.01; In 4: -0.53 -0.32 -2.44; O 90: -1.67 -1.55 -1.17; In 0: -1.00 2.37 0.37; O 147: 0.35 1.83 2.00; In 1: 2.65 0.71 -0.32; In 8: 1.07 -0.03 2.71; O 140: -2.70 1.06 0.59; O 168: 0.31 -3.04 0.44; Ga 34: -2.37 -0.10 1.99; Ga 49: 2.17 -2.44 0.34; Zn 66: -0.59 -2.53 2.28; O 102: 2.27 2.62 0.40; Ga 52: -0.93 -3.24 -1.00; O 137: 1.35 -1.21 -3.16; O 152: -1.98 2.80 -1.50; In 10: -3.69 -0.91 -0.66", "atoms": [{"line": "O 1s of atom 84", "is": "a hydroxyl's O", "neighbours_(and_how_many_O_each_metal_has)": "In at 2.14 Å (5 O), In at 2.37 Å (6 O), In at 2.43 Å (5 O); H at 0.986 Å", "from_the_defect_Å": 0.99, "in_the_perfect_film": "In at 2.05 Å (5 O), In at 2.16 Å (5 O), In at 2.17 Å (6 O)", "moved_from_there_Å": 0.42, "initial-state_shift_in_r²SCAN_eV": 1.16, "of_which_the_change_from_the_perfect_film_eV": 1.57, "shift_with_the_hole_eV": {"r²SCAN": 1.47, "LAK": 1.62, "HSE06": 1.48}}, {"line": "In 3d of atom 1", "is": "the most changed metal within 4 Å", "neighbours": "O at 2.06, 2.07, 2.07, 2.09 and 2.43 Å; nearest metal Ga at 2.94 Å", "from_the_defect_Å": 2.76, "in_the_perfect_film": "O at 2.08, 2.10, 2.11, 2.13 and 2.16 Å; nearest metal Ga at 2.88 Å", "moved_from_there_Å": 0.25, "initial-state_shift_in_r²SCAN_eV": 0.1, "of_which_the_change_from_the_perfect_film_eV": 0.43, "shift_with_the_hole_eV": {"r²SCAN": 0.15, "LAK": 0.15, "HSE06": 0.17}}], "other_atoms_within_4_Å": {"columns": "the atom (and its neighbours), its distance from the defect in Å, its initial-state shift in r²SCAN, and the change in that from the perfect film, in eV", "rows": ["O 131 (InGaZn) 2.04 -0.50 0.24", "O 85 (In2Ga) 2.46 0.10 0.13", "In 4 (5 O) 2.52 0.44 0.32", "O 90 (In2Ga) 2.56 0.11 0.12", "In 0 (6 O) 2.60 0.12 0.32", "O 147 (In3Ga) 2.73 -0.18 0.07", "In 8 (6 O) 2.92 -0.71 0.15", "O 140 (In2GaZn) 2.96 -0.09 0.01", "O 168 (Ga2Zn2) 3.09 0.62 -0.02", "Ga 34 (4 O) 3.10 -0.48 0.06", "Ga 49 (4 O) 3.28 0.38 0.07", "Zn 66 (4 O) 3.46 0.38 0.08", "O 102 (InGa2) 3.48 -0.25 0.25", "Ga 52 (4 O) 3.51 0.28 0.03", "O 137 (In2Ga2) 3.64 0.34 0.04", "O 152 (InGa2) 3.74 -0.18 0.17", "In 10 (6 O) 3.86 0.18 0.06"]}, "initial-state_shifts_in_r²SCAN_of_the_cell's_101_O_other_than_a_hydroxyl's": {"mean_change_from_the_perfect_film_of_the_9_within_4_Å_eV": 0.11, "greatest_eV": {"here": 0.96, "at_the_same_sites_in_the_perfect_film": 0.98}, "number_over_+0.8_eV": {"here": 3, "at_the_same_sites_in_the_perfect_film": 3}}, "rough_addition_to_the_shifts_beside_the_defect_if_it_were_alone,_with_no_background_or_free_carriers,_as_a_point_charge_in_the_film's_calculated_static_permittivity_eV": 0.2, "mean_seconds_for_one_hole_on_16_vCPUs,_with_the_last_two_starting_from_r²SCAN's_orbitals": {"the start in PBEsol": 196, "r²SCAN": 309, "LAK": 348, "HSE06": 2092}, "run_times": ["r²SCAN ground state, with core levels and field gradients, in VASP, 2 runs (174 to 175 atoms): 685 to 706 s each on 16 vCPUs (AMD EPYC, Intel Xeon).", "single points with a core hole in r²SCAN, then LAK, then HSE06, in VASP, 2 runs (175 atoms): 2,716 to 3,178 s each on 16 vCPUs (Intel Xeon).", "LAK ground state, with core levels and field gradients, in VASP (175 atoms): 715 s on 16 vCPUs (Intel Xeon).", "HSE06 ground state, with core levels and field gradients, in VASP (175 atoms): 3,344 s on 16 vCPUs (AMD EPYC)."]}